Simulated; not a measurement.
{"series": "On YF₃(010), one Y atom takes one OCH₃ after another", "what_changes": "their number", "about": "These values are gathered from the members' own records, and the series may have further members that aren't given here. A pair of members is compared in the methods that have both. The methods disagree on it if two put it in opposite orders, each by more than any stated margin, and it's otherwise too close to tell if one is within that margin. Signs are counted likewise. A percentage is null where the mean size is within the margin. Agreement between methods doesn't show that they're right.", "quantities": [{"quantity": "the energy to take up the last ligand from its acid, in eV", "methods_and_checks": ["A model of a step in thermal atomic layer etching. Materials and reagents are varied systematically, so this pair needn't be a known or workable etch. Each value is the energy of its equation's right side less the left, so a large positive one is a very unfavourable step. What isn't in square brackets is a gas. Each gas is the one written molecule, though some would condense or form dimers, as those of Al and Ga do strongly. Plane-wave PAW DFT, with no zero-point terms. Learned potentials proposed the structures, r²SCAN+rVV10 converged them, and any other method is a single point on those. RPBE has no dispersion term, so can put a state that dispersion binds, as it does a large adsorbed molecule, far too high. This sort missed our check against the temperatures at which chlorosilanes and TiCl₄ begin to etch fluoride powders, which tests only an order. Over 17 cases, the energy of an atom's whole removal from one flat face in r²SCAN+rVV10 put 28 of 38 like pairs (74%) in the measured order, where the mark was 75% and chance gives 50%. Those cases rest on seven slabs, and no other ligand or sort of surface was tested. With two or more ligands on the atom, one search alone can miss a far lower form. "], "members": [{"member": "1", "note": "[surface] + CH₃OH → [Y with 1 OCH₃] + HF.", "r²SCAN+rVV10": 0.52, "HSE06-D3(BJ)": 0.47, "rev-vdW-DF2": 0.5, "RPBE": 0.8, "ωB97M-V": 0.5}, {"member": "2", "note": "[Y with 1 OCH₃] + CH₃OH → [Y with 2 OCH₃] + HF.", "r²SCAN+rVV10": 0.52, "HSE06-D3(BJ)": 0.46, "rev-vdW-DF2": 0.49, "RPBE": 0.81, "ωB97M-V": 0.49}, {"member": "3", "note": "[Y with 2 OCH₃] + CH₃OH → [Y with 3 OCH₃] + HF. By a learned potential, the surface with 3 OCH₃ on its Y atom and 3 F fewer is metastable by about 0.3 eV.", "r²SCAN+rVV10": 0.89, "HSE06-D3(BJ)": 0.88, "rev-vdW-DF2": 0.89, "RPBE": 1.42, "ωB97M-V": 0.88}], "agreement": {"margin": 0.03, "all methods but RPBE": {"on_each_member's_sign": {"agree": 3, "disagree": 0}, "on_each_pair's_order": {"agree": 2, "disagree": 0, "too_close_to_tell": 1}}, "all methods": {"on_each_member's_sign": {"agree": 3, "disagree": 0}, "on_each_pair's_order": {"agree": 2, "disagree": 0, "too_close_to_tell": 1}}, "HSE06-D3(BJ) against r²SCAN+rVV10": {"on_each_member's_sign": {"agree": 3, "disagree": 0}, "on_each_pair's_order": {"agree": 2, "disagree": 0, "too_close_to_tell": 1}, "mean_difference": -0.04, "mean_absolute_difference_as_percent_of_the_mean_size": 6.2, "mean_absolute_difference_in_changes_between_members_as_percent_of_their_mean_size": 13.5}, "rev-vdW-DF2 against r²SCAN+rVV10": {"on_each_member's_sign": {"agree": 3, "disagree": 0}, "on_each_pair's_order": {"agree": 2, "disagree": 0, "too_close_to_tell": 1}, "mean_difference": -0.0167, "mean_absolute_difference_as_percent_of_the_mean_size": 2.6, "mean_absolute_difference_in_changes_between_members_as_percent_of_their_mean_size": 8.1}, "ωB97M-V against r²SCAN+rVV10": {"on_each_member's_sign": {"agree": 3, "disagree": 0}, "on_each_pair's_order": {"agree": 2, "disagree": 0, "too_close_to_tell": 1}, "mean_difference": -0.02, "mean_absolute_difference_as_percent_of_the_mean_size": 3.1, "mean_absolute_difference_in_changes_between_members_as_percent_of_their_mean_size": 5.4}, "RPBE against r²SCAN+rVV10": {"on_each_member's_sign": {"agree": 3, "disagree": 0}, "on_each_pair's_order": {"agree": 2, "disagree": 0, "too_close_to_tell": 1}, "mean_difference": 0.367, "mean_absolute_difference_as_percent_of_the_mean_size": 57.0, "mean_absolute_difference_in_changes_between_members_as_percent_of_their_mean_size": 67.6}}}, {"quantity": "the energy for the atom to leave with its ligands, in eV", "methods_and_checks": ["A model of a step in thermal atomic layer etching. Materials and reagents are varied systematically, so this pair needn't be a known or workable etch. Each value is the energy of its equation's right side less the left, so a large positive one is a very unfavourable step. What isn't in square brackets is a gas. Each gas is the one written molecule, though some would condense or form dimers, as those of Al and Ga do strongly. Plane-wave PAW DFT, with no zero-point terms. Learned potentials proposed the structures, r²SCAN+rVV10 converged them, and any other method is a single point on those. RPBE has no dispersion term, so can put a state that dispersion binds, as it does a large adsorbed molecule, far too high. This sort missed our check against the temperatures at which chlorosilanes and TiCl₄ begin to etch fluoride powders, which tests only an order. Over 17 cases, the energy of an atom's whole removal from one flat face in r²SCAN+rVV10 put 28 of 38 like pairs (74%) in the measured order, where the mark was 75% and chance gives 50%. Those cases rest on seven slabs, and no other ligand or sort of surface was tested. With two or more ligands on the atom, one search alone can miss a far lower form. "], "members": [{"member": "1", "note": "[Y with 1 OCH₃] → [vacancy] + YF₂(OCH₃).", "r²SCAN+rVV10": 6.61, "HSE06-D3(BJ)": 6.02, "rev-vdW-DF2": 5.64, "RPBE": 3.3, "ωB97M-V": 6.7}, {"member": "2", "note": "[Y with 2 OCH₃] → [vacancy] + YF(OCH₃)₂.", "r²SCAN+rVV10": 6.68, "HSE06-D3(BJ)": 6.11, "rev-vdW-DF2": 5.72, "RPBE": 3.11, "ωB97M-V": 6.79}, {"member": "3", "note": "[Y with 3 OCH₃] → [vacancy] + Y(OCH₃)₃. By a learned potential, the surface with 3 OCH₃ on its Y atom and 3 F fewer is metastable by about 0.3 eV.", "r²SCAN+rVV10": 6.41, "HSE06-D3(BJ)": 5.82, "rev-vdW-DF2": 5.41, "RPBE": 2.34, "ωB97M-V": 6.52}], "agreement": {"margin": 0.03, "all methods but RPBE": {"on_each_member's_sign": {"agree": 3, "disagree": 0}, "on_each_pair's_order": {"agree": 3, "disagree": 0}}, "all methods": {"on_each_member's_sign": {"agree": 3, "disagree": 0}, "on_each_pair's_order": {"agree": 2, "disagree": 1}}, "HSE06-D3(BJ) against r²SCAN+rVV10": {"on_each_member's_sign": {"agree": 3, "disagree": 0}, "on_each_pair's_order": {"agree": 3, "disagree": 0}, "mean_difference": -0.583, "mean_absolute_difference_as_percent_of_the_mean_size": 8.9, "mean_absolute_difference_in_changes_between_members_as_percent_of_their_mean_size": 7.4}, "rev-vdW-DF2 against r²SCAN+rVV10": {"on_each_member's_sign": {"agree": 3, "disagree": 0}, "on_each_pair's_order": {"agree": 3, "disagree": 0}, "mean_difference": -0.977, "mean_absolute_difference_as_percent_of_the_mean_size": 14.9, "mean_absolute_difference_in_changes_between_members_as_percent_of_their_mean_size": 14.8}, "ωB97M-V against r²SCAN+rVV10": {"on_each_member's_sign": {"agree": 3, "disagree": 0}, "on_each_pair's_order": {"agree": 3, "disagree": 0}, "mean_difference": 0.103, "mean_absolute_difference_as_percent_of_the_mean_size": 1.6, "mean_absolute_difference_in_changes_between_members_as_percent_of_their_mean_size": 7.4}, "RPBE against r²SCAN+rVV10": {"on_each_member's_sign": {"agree": 3, "disagree": 0}, "on_each_pair's_order": {"agree": 2, "disagree": 1}, "mean_difference": -3.65, "mean_absolute_difference_as_percent_of_the_mean_size": 55.6, "mean_absolute_difference_in_changes_between_members_as_percent_of_their_mean_size": 281.5}}}, {"quantity": "the energy of the whole removal from this site, in eV", "methods_and_checks": ["A model of a step in thermal atomic layer etching. Materials and reagents are varied systematically, so this pair needn't be a known or workable etch. Each value is the energy of its equation's right side less the left, so a large positive one is a very unfavourable step. What isn't in square brackets is a gas. Each gas is the one written molecule, though some would condense or form dimers, as those of Al and Ga do strongly. Plane-wave PAW DFT, with no zero-point terms. Learned potentials proposed the structures, r²SCAN+rVV10 converged them, and any other method is a single point on those. RPBE has no dispersion term, so can put a state that dispersion binds, as it does a large adsorbed molecule, far too high. This sort missed our check against the temperatures at which chlorosilanes and TiCl₄ begin to etch fluoride powders, which tests only an order. Over 17 cases, the energy of an atom's whole removal from one flat face in r²SCAN+rVV10 put 28 of 38 like pairs (74%) in the measured order, where the mark was 75% and chance gives 50%. Those cases rest on seven slabs, and no other ligand or sort of surface was tested. With two or more ligands on the atom, one search alone can miss a far lower form. "], "members": [{"member": "1", "note": "[surface] + CH₃OH → [vacancy] + YF₂(OCH₃) + HF.", "r²SCAN+rVV10": 7.13, "HSE06-D3(BJ)": 6.49, "rev-vdW-DF2": 6.14, "RPBE": 4.1, "ωB97M-V": 7.2}, {"member": "2", "note": "[surface] + 2 CH₃OH → [vacancy] + YF(OCH₃)₂ + 2 HF.", "r²SCAN+rVV10": 7.72, "HSE06-D3(BJ)": 7.05, "rev-vdW-DF2": 6.7, "RPBE": 4.72, "ωB97M-V": 7.78}, {"member": "3", "note": "[surface] + 3 CH₃OH → [vacancy] + Y(OCH₃)₃ + 3 HF.", "r²SCAN+rVV10": 8.34, "HSE06-D3(BJ)": 7.63, "rev-vdW-DF2": 7.29, "RPBE": 5.37, "ωB97M-V": 8.39}], "agreement": {"margin": 0.03, "all methods but RPBE": {"on_each_member's_sign": {"agree": 3, "disagree": 0}, "on_each_pair's_order": {"agree": 3, "disagree": 0}}, "all methods": {"on_each_member's_sign": {"agree": 3, "disagree": 0}, "on_each_pair's_order": {"agree": 3, "disagree": 0}}, "HSE06-D3(BJ) against r²SCAN+rVV10": {"on_each_member's_sign": {"agree": 3, "disagree": 0}, "on_each_pair's_order": {"agree": 3, "disagree": 0}, "mean_difference": -0.673, "mean_absolute_difference_as_percent_of_the_mean_size": 8.7, "mean_absolute_difference_in_changes_between_members_as_percent_of_their_mean_size": 5.8}, "rev-vdW-DF2 against r²SCAN+rVV10": {"on_each_member's_sign": {"agree": 3, "disagree": 0}, "on_each_pair's_order": {"agree": 3, "disagree": 0}, "mean_difference": -1.02, "mean_absolute_difference_as_percent_of_the_mean_size": 13.2, "mean_absolute_difference_in_changes_between_members_as_percent_of_their_mean_size": 5.0}, "ωB97M-V against r²SCAN+rVV10": {"on_each_member's_sign": {"agree": 3, "disagree": 0}, "on_each_pair's_order": {"agree": 3, "disagree": 0}, "mean_difference": 0.06, "mean_absolute_difference_as_percent_of_the_mean_size": 0.8, "mean_absolute_difference_in_changes_between_members_as_percent_of_their_mean_size": 1.7}, "RPBE against r²SCAN+rVV10": {"on_each_member's_sign": {"agree": 3, "disagree": 0}, "on_each_pair's_order": {"agree": 3, "disagree": 0}, "mean_difference": -3.0, "mean_absolute_difference_as_percent_of_the_mean_size": 38.8, "mean_absolute_difference_in_changes_between_members_as_percent_of_their_mean_size": 5.0}}}, {"quantity": "the energy of the whole removal from the bulk crystal, in eV", "methods_and_checks": ["A model of a step in thermal atomic layer etching. Materials and reagents are varied systematically, so this pair needn't be a known or workable etch. Each value is the energy of its equation's right side less the left, so a large positive one is a very unfavourable step. What isn't in square brackets is a gas. Each gas is the one written molecule, though some would condense or form dimers, as those of Al and Ga do strongly. Plane-wave PAW DFT, with no zero-point terms. Learned potentials proposed the structures, r²SCAN+rVV10 converged them, and any other method is a single point on those. RPBE has no dispersion term, so can put a state that dispersion binds, as it does a large adsorbed molecule, far too high. This sort missed our check against the temperatures at which chlorosilanes and TiCl₄ begin to etch fluoride powders, which tests only an order. Over 17 cases, the energy of an atom's whole removal from one flat face in r²SCAN+rVV10 put 28 of 38 like pairs (74%) in the measured order, where the mark was 75% and chance gives 50%. Those cases rest on seven slabs, and no other ligand or sort of surface was tested. With two or more ligands on the atom, one search alone can miss a far lower form. "], "members": [{"member": "1", "note": "[Y's share of the crystal] + CH₃OH → YF₂(OCH₃) + HF.", "r²SCAN+rVV10": 5.38, "HSE06-D3(BJ)": 5.02, "rev-vdW-DF2": 4.66, "RPBE": 3.21, "ωB97M-V": 5.36}, {"member": "2", "note": "[Y's share of the crystal] + 2 CH₃OH → YF(OCH₃)₂ + 2 HF.", "r²SCAN+rVV10": 5.97, "HSE06-D3(BJ)": 5.57, "rev-vdW-DF2": 5.22, "RPBE": 3.83, "ωB97M-V": 5.94}, {"member": "3", "note": "[Y's share of the crystal] + 3 CH₃OH → Y(OCH₃)₃ + 3 HF.", "r²SCAN+rVV10": 6.59, "HSE06-D3(BJ)": 6.16, "rev-vdW-DF2": 5.81, "RPBE": 4.48, "ωB97M-V": 6.55}], "agreement": {"margin": 0.03, "all methods but RPBE": {"on_each_member's_sign": {"agree": 3, "disagree": 0}, "on_each_pair's_order": {"agree": 3, "disagree": 0}}, "all methods": {"on_each_member's_sign": {"agree": 3, "disagree": 0}, "on_each_pair's_order": {"agree": 3, "disagree": 0}}, "HSE06-D3(BJ) against r²SCAN+rVV10": {"on_each_member's_sign": {"agree": 3, "disagree": 0}, "on_each_pair's_order": {"agree": 3, "disagree": 0}, "mean_difference": -0.397, "mean_absolute_difference_as_percent_of_the_mean_size": 6.6, "mean_absolute_difference_in_changes_between_members_as_percent_of_their_mean_size": 5.8}, "rev-vdW-DF2 against r²SCAN+rVV10": {"on_each_member's_sign": {"agree": 3, "disagree": 0}, "on_each_pair's_order": {"agree": 3, "disagree": 0}, "mean_difference": -0.75, "mean_absolute_difference_as_percent_of_the_mean_size": 12.5, "mean_absolute_difference_in_changes_between_members_as_percent_of_their_mean_size": 5.0}, "ωB97M-V against r²SCAN+rVV10": {"on_each_member's_sign": {"agree": 3, "disagree": 0}, "on_each_pair's_order": {"agree": 3, "disagree": 0}, "mean_difference": -0.03, "mean_absolute_difference_as_percent_of_the_mean_size": 0.5, "mean_absolute_difference_in_changes_between_members_as_percent_of_their_mean_size": 1.7}, "RPBE against r²SCAN+rVV10": {"on_each_member's_sign": {"agree": 3, "disagree": 0}, "on_each_pair's_order": {"agree": 3, "disagree": 0}, "mean_difference": -2.14, "mean_absolute_difference_as_percent_of_the_mean_size": 35.8, "mean_absolute_difference_in_changes_between_members_as_percent_of_their_mean_size": 5.0}}}, {"quantity": "the energy to take up the last ligand from another reagent, in eV", "methods_and_checks": ["A model of a step in thermal atomic layer etching. Materials and reagents are varied systematically, so this pair needn't be a known or workable etch. Each value is the energy of its equation's right side less the left, so a large positive one is a very unfavourable step. What isn't in square brackets is a gas. Each gas is the one written molecule, though some would condense or form dimers, as those of Al and Ga do strongly. Plane-wave PAW DFT, with no zero-point terms. Learned potentials proposed the structures, r²SCAN+rVV10 converged them, and any other method is a single point on those. RPBE has no dispersion term, so can put a state that dispersion binds, as it does a large adsorbed molecule, far too high. This sort missed our check against the temperatures at which chlorosilanes and TiCl₄ begin to etch fluoride powders, which tests only an order. Over 17 cases, the energy of an atom's whole removal from one flat face in r²SCAN+rVV10 put 28 of 38 like pairs (74%) in the measured order, where the mark was 75% and chance gives 50%. Those cases rest on seven slabs, and no other ligand or sort of surface was tested. With two or more ligands on the atom, one search alone can miss a far lower form. "], "members": [{"member": "1", "note": "[surface] + Si(CH₃)₃(OCH₃) → [Y with 1 OCH₃] + SiF(CH₃)₃.", "r²SCAN+rVV10": -0.03, "HSE06-D3(BJ)": -0.04, "rev-vdW-DF2": -0.01, "RPBE": 0.19, "ωB97M-V": -0.02}, {"member": "2", "note": "[Y with 1 OCH₃] + Si(CH₃)₃(OCH₃) → [Y with 2 OCH₃] + SiF(CH₃)₃.", "r²SCAN+rVV10": -0.03, "HSE06-D3(BJ)": -0.04, "rev-vdW-DF2": -0.01, "RPBE": 0.19, "ωB97M-V": -0.02}, {"member": "3", "note": "[Y with 2 OCH₃] + Si(CH₃)₃(OCH₃) → [Y with 3 OCH₃] + SiF(CH₃)₃. By a learned potential, the surface with 3 OCH₃ on its Y atom and 3 F fewer is metastable by about 0.3 eV.", "r²SCAN+rVV10": 0.34, "HSE06-D3(BJ)": 0.37, "rev-vdW-DF2": 0.39, "RPBE": 0.8, "ωB97M-V": 0.36}], "agreement": {"margin": 0.03, "all methods but RPBE": {"on_each_member's_sign": {"agree": 1, "disagree": 0, "too_close_to_tell": 2}, "on_each_pair's_order": {"agree": 2, "disagree": 0, "too_close_to_tell": 1}}, "all methods": {"on_each_member's_sign": {"agree": 1, "disagree": 2}, "on_each_pair's_order": {"agree": 2, "disagree": 0, "too_close_to_tell": 1}}, "HSE06-D3(BJ) against r²SCAN+rVV10": {"on_each_member's_sign": {"agree": 1, "disagree": 0, "too_close_to_tell": 2}, "on_each_pair's_order": {"agree": 2, "disagree": 0, "too_close_to_tell": 1}, "mean_difference": 0.00333, "mean_absolute_difference_as_percent_of_the_mean_size": 12.5, "mean_absolute_difference_in_changes_between_members_as_percent_of_their_mean_size": 10.8}, "rev-vdW-DF2 against r²SCAN+rVV10": {"on_each_member's_sign": {"agree": 1, "disagree": 0, "too_close_to_tell": 2}, "on_each_pair's_order": {"agree": 2, "disagree": 0, "too_close_to_tell": 1}, "mean_difference": 0.03, "mean_absolute_difference_as_percent_of_the_mean_size": 22.5, "mean_absolute_difference_in_changes_between_members_as_percent_of_their_mean_size": 8.1}, "ωB97M-V against r²SCAN+rVV10": {"on_each_member's_sign": {"agree": 1, "disagree": 0, "too_close_to_tell": 2}, "on_each_pair's_order": {"agree": 2, "disagree": 0, "too_close_to_tell": 1}, "mean_difference": 0.0133, "mean_absolute_difference_as_percent_of_the_mean_size": 10.0, "mean_absolute_difference_in_changes_between_members_as_percent_of_their_mean_size": 2.7}, "RPBE against r²SCAN+rVV10": {"on_each_member's_sign": {"agree": 1, "disagree": 0, "too_close_to_tell": 2}, "on_each_pair's_order": {"agree": 2, "disagree": 0, "too_close_to_tell": 1}, "mean_difference": 0.3, "mean_absolute_difference_as_percent_of_the_mean_size": 225.0, "mean_absolute_difference_in_changes_between_members_as_percent_of_their_mean_size": 64.9}}}, {"quantity": "the energy of the whole removal from this site by that reagent, in eV", "methods_and_checks": ["A model of a step in thermal atomic layer etching. Materials and reagents are varied systematically, so this pair needn't be a known or workable etch. Each value is the energy of its equation's right side less the left, so a large positive one is a very unfavourable step. What isn't in square brackets is a gas. Each gas is the one written molecule, though some would condense or form dimers, as those of Al and Ga do strongly. Plane-wave PAW DFT, with no zero-point terms. Learned potentials proposed the structures, r²SCAN+rVV10 converged them, and any other method is a single point on those. RPBE has no dispersion term, so can put a state that dispersion binds, as it does a large adsorbed molecule, far too high. This sort missed our check against the temperatures at which chlorosilanes and TiCl₄ begin to etch fluoride powders, which tests only an order. Over 17 cases, the energy of an atom's whole removal from one flat face in r²SCAN+rVV10 put 28 of 38 like pairs (74%) in the measured order, where the mark was 75% and chance gives 50%. Those cases rest on seven slabs, and no other ligand or sort of surface was tested. With two or more ligands on the atom, one search alone can miss a far lower form. "], "members": [{"member": "1", "note": "[surface] + Si(CH₃)₃(OCH₃) → [vacancy] + YF₂(OCH₃) + SiF(CH₃)₃.", "r²SCAN+rVV10": 6.58, "HSE06-D3(BJ)": 5.98, "rev-vdW-DF2": 5.63, "RPBE": 3.49, "ωB97M-V": 6.69}, {"member": "2", "note": "[surface] + 2 Si(CH₃)₃(OCH₃) → [vacancy] + YF(OCH₃)₂ + 2 SiF(CH₃)₃.", "r²SCAN+rVV10": 6.63, "HSE06-D3(BJ)": 6.03, "rev-vdW-DF2": 5.7, "RPBE": 3.49, "ωB97M-V": 6.75}, {"member": "3", "note": "[surface] + 3 Si(CH₃)₃(OCH₃) → [vacancy] + Y(OCH₃)₃ + 3 SiF(CH₃)₃.", "r²SCAN+rVV10": 6.7, "HSE06-D3(BJ)": 6.1, "rev-vdW-DF2": 5.78, "RPBE": 3.53, "ωB97M-V": 6.84}], "agreement": {"margin": 0.03, "all methods but RPBE": {"on_each_member's_sign": {"agree": 3, "disagree": 0}, "on_each_pair's_order": {"agree": 3, "disagree": 0}}, "all methods": {"on_each_member's_sign": {"agree": 3, "disagree": 0}, "on_each_pair's_order": {"agree": 2, "disagree": 0, "too_close_to_tell": 1}}, "HSE06-D3(BJ) against r²SCAN+rVV10": {"on_each_member's_sign": {"agree": 3, "disagree": 0}, "on_each_pair's_order": {"agree": 3, "disagree": 0}, "mean_difference": -0.6, "mean_absolute_difference_as_percent_of_the_mean_size": 9.0, "mean_absolute_difference_in_changes_between_members_as_percent_of_their_mean_size": 0.0}, "rev-vdW-DF2 against r²SCAN+rVV10": {"on_each_member's_sign": {"agree": 3, "disagree": 0}, "on_each_pair's_order": {"agree": 3, "disagree": 0}, "mean_difference": -0.933, "mean_absolute_difference_as_percent_of_the_mean_size": 14.1, "mean_absolute_difference_in_changes_between_members_as_percent_of_their_mean_size": 25.0}, "ωB97M-V against r²SCAN+rVV10": {"on_each_member's_sign": {"agree": 3, "disagree": 0}, "on_each_pair's_order": {"agree": 3, "disagree": 0}, "mean_difference": 0.123, "mean_absolute_difference_as_percent_of_the_mean_size": 1.9, "mean_absolute_difference_in_changes_between_members_as_percent_of_their_mean_size": 25.0}, "RPBE against r²SCAN+rVV10": {"on_each_member's_sign": {"agree": 3, "disagree": 0}, "on_each_pair's_order": {"agree": 2, "disagree": 0, "too_close_to_tell": 1}, "mean_difference": -3.13, "mean_absolute_difference_as_percent_of_the_mean_size": 47.2, "mean_absolute_difference_in_changes_between_members_as_percent_of_their_mean_size": 66.7}}}]}